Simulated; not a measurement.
{"formula": "Cs2Li2HfS4", "space_group": "C2/m", "property": "orbital make-up of the electronic states", "method": {"name": "r²SCAN, with Löwdin's projections of the states", "program": "our DFT code", "known_error": "In our tests on 61 crystals, our DFT code and VASP agreed within 0.05 eV on a centre and 1 point on a share nine times in ten, but another choice of orbitals often changes a share by 10 to 60% of itself, and typically moves a centre by 0.1 eV, or by 0.3 for an early metal's d and 0.7 for a metal's p."}, "notes": ["Our DFT code projects the states on free atoms' orbitals, made orthogonal by Löwdin's method, and our own script averages over energy, so counts and shares are approximate.", "A shell's centre is the mean energy of the middle 80% of its filled states, over all its element's atoms, and its marks are the means around their 10% and 90% points. Its count includes its share of the bonds, so a formally empty shell has one too.", "Energies are from the valence-band top, and states are counted down to −17 eV. A shell may have gaps between its marks, so its centre is a mean and needn't be a level. Weight in a distant band can pull a mark far out, and the centre too.", "The shares of the highest filled and the lowest empty state are means over any states that are degenerate with them. Those within 0.3 eV can differ, since a flatter band nearby can outweigh that state.", "The rest of the states lies in shells that aren't named, such as most elements' outer s, or in no orbital, as between the atoms. Most metals' empty p shells aren't projected on, so their neighbours' counts and shares take in part of that weight.", "The empty d shell of Cs isn't projected on, so the other atoms' shares take in part of that weight.", "These states are calculated without spin–orbit coupling, which would split Cs 5p and Hf 5d.", "The remaining notes are on the crystal's structure and ground state.", "The gap in r²SCAN is typically 20 to 30% too narrow, by our tests."], "values": {"filled_shells": {"Cs 5p": {"electrons_per_atom": 5.9, "centre_eV": -8.17, "lower_mark_eV": -8.7, "upper_mark_eV": -7.8}, "Hf 5d": {"electrons_per_atom": 2.5, "centre_eV": null, "lower_mark_eV": null, "upper_mark_eV": -1.4}, "S 3p": {"electrons_per_atom": 5.1, "centre_eV": -1.62, "lower_mark_eV": -3.0, "upper_mark_eV": -0.4}}, "shares_within_0.3_eV_of_the_valence_band_top_percent": {"S 3p": 96, "Hf 5d": 1, "the rest": 3}, "shares_within_0.3_eV_of_the_conduction_band_bottom_percent": {"Hf 5d": 74, "S 3p": 8, "the rest": 18}, "shares_of_the_highest_filled_state_percent": {"S 3p": 98, "the rest": 2}, "shares_of_the_lowest_empty_state_percent": {"Hf 5d": 74, "S 3p": 5, "the rest": 21}}, "structure": {"cell": {"a": 14.686, "b": 3.948, "c": 7.915, "beta": 108.16}, "sites": [["Cs", "4i", 0.1399, 0, 0.5615], ["Li", "4i", 0.3212, 0, 0.0189], ["Hf", "2a", 0, 0, 0], ["S", "4i", 0.1817, 0, 0.1442], ["S", "4i", 0.4841, 0, 0.2076]], "relaxed_in": "r²SCAN", "starting_structure": "a calculated one from the Alexandria database"}, "ground_state": {"method": "r²SCAN", "program": "our DFT code", "energy_above_hull_meV_per_atom": 34, "magnetic_order": "none"}, "notes_on_the_results": {"notes": ["Part of Hf 5d lies far down, among the s bands, which pull its lower mark down to −10.9 eV, and can pull its centre too, which comes out at −3.22 eV, so neither is given as a value.", "The highest energy at which Cs 5p holds most of the states is −7.58 eV, and the next band begins 3.75 eV above that."]}, "run_times": {"this_property": ["Our DFT code, r²SCAN single point with density of states (9 atoms, 196 k-points, 1,800-point k-mesh for the density of states): 58 s on 16 vCPUs (Intel Xeon)."]}}